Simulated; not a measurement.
{"formula": "YCl3", "space_group": "C2/m", "property": "Bader charges", "method": {"name": "r²SCAN+rVV10, with Bader's analysis of the density", "program": "our DFT code", "known_error": "In our tests on over 100 crystals, our DFT code's and VASP's mean charges of an element differed by 0.01 e in the median, and by about 0.3 e at most, in perchlorates, where our DFT code's match a calculation with all the electrons."}, "notes": ["A Bader charge is not an oxidation state: in a salt it's usually smaller, and in an alloy it also counts how the atoms share the space.", "Our own script averages the atoms' charges, and gives any maximum of the density on a bond between two like atoms of a non-metal or metalloid to those atoms.", "The remaining notes are on the crystal's structure and ground state.", "A real form can lie above another if it is made at high pressure or temperature. DFT can also misrank two forms, as r²SCAN puts rutile above anatase, and hcp Co above bcc.", "The gap of a halide in r²SCAN+rVV10 is typically 25 to 35% too narrow, by our tests."], "structure": {"cell": {"a": 6.855, "b": 11.826, "c": 6.332, "beta": 110.98}, "sites": [["Y", "4g", 0, 0.1663, 0], ["Cl", "4i", 0.22, 0, 0.2527], ["Cl", "8j", 0.2408, 0.178, 0.755]], "relaxed_in": "r²SCAN+rVV10", "starting_structure": "a measured one from the Crystallography Open Database"}, "values": {"mean_charges_e": {"Y": 2.18, "Cl": -0.73}, "mean_basin_volumes_Å3": {"Y": 13.9, "Cl": 34.2}}, "ground_state": {"method": "r²SCAN+rVV10", "program": "our DFT code", "energy_above_hull_meV_per_atom": 29, "magnetic_order": "none"}, "notes_on_the_results": {"notes": ["The basins leave out 3% of the cell, where the density is under 0.001 electrons per bohr³.", "The remaining notes are on the crystal's structure and ground state.", "The crystal lies 29 meV per atom above another structure of this formula, one from our own calculations in space group Cmcm."]}, "run_times": {"this_property": ["Our DFT code, r²SCAN+rVV10 single point with Bader charges (8 atoms, 180 k-points): 21 s on 4 vCPUs (AMD EPYC)."]}}